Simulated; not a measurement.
{"formula": "SrCa2ZnN", "space_group": "P4/mmm", "property": "relaxed structure and formation energy", "method": {"name": "r²SCAN+rVV10", "program": "dft"}, "notes": ["A learned potential took the relaxation's first steps, and DFT finished it. No distortion of lower symmetry was looked for, except any that an order of spins or orbitals brings, so the crystal may be unstable against one.", "The hull is built from a list of measured and predicted phases of these elements, in the same method. Most of those were relaxed by a learned potential and then loosely by DFT, which in a few left the potential's cell as it was.", "Our list of phases has no other structure of this formula, so none was compared."], "caution": "Some of these results are doubtful; see the notes after them.", "structure": {"cell": {"a": 4.875, "c": 5.2}, "sites": [["Sr", "1a", 0, 0, 0], ["Ca", "2e", 0, 0.5, 0.5], ["Zn", "1c", 0.5, 0.5, 0], ["N", "1b", 0, 0, 0.5]], "relaxed_in": "r²SCAN+rVV10", "before_relaxation": {"source": "a calculated one from the Alexandria database", "space_group": "P4/mmm", "cell": {"a": 4.88, "c": 5.338}, "sites": [["Sr", "1a", 0, 0, 0], ["Ca", "2e", 0, 0.5, 0.5], ["Zn", "1c", 0.5, 0.5, 0], ["N", "1b", 0, 0, 0.5]]}}, "values": {"formation_energy_eV_per_atom": -0.547, "energy_above_hull_meV_per_atom": 85, "cohesive_energy_eV_per_atom": 3.12, "band_gap_eV": 0.0, "states_at_fermi_level_per_eV_per_atom": 0.07, "unenhanced_sommerfeld_coefficient_mJ_per_K2_per_mol_of_atoms": 0.17, "density_g_per_cm3": 3.32, "volume_Å3_per_atom": 24.71, "magnetic_order": "antiferromagnetic", "kind_of_order_is_decided_in_this_method": true, "net_moment_μB_per_formula_unit": 0.0, "dimensions_of_bonding": 3, "is_polar": false, "nearest_neighbours_Å": {"Ca–N": 2.44, "Sr–N": 2.6, "Sr–Zn": 3.45}, "neighbours": {"Sr": "2 N at 2.60 Å (180° apart) and 4 Zn at 3.45 Å", "Ca": "2 N at 2.44 Å (180° apart), 4 Ca at 3.45 Å, 4 Sr at 3.56 Å and 4 Zn at 3.56 Å", "Zn": "4 Sr at 3.45 Å and 8 Ca at 3.56 Å [cuboctahedron]", "N": "4 Ca at 2.44 Å and 2 Sr at 2.60 Å [NCa₄Sr₂ octahedron]"}, "lowest_mixture_of_other_formulas": [{"formula": "Ca2N", "space_group": "R-3m", "share_of_atoms": 0.6, "formation_energy_eV_per_atom": -0.931, "structure_is_from": "the Materials Project"}, {"formula": "SrZn", "space_group": "Pnma", "share_of_atoms": 0.4, "formation_energy_eV_per_atom": -0.184, "structure_is_from": "the Materials Project"}], "energy_above_that_mixture_meV_per_atom": 85}, "notes_on_the_results": {"notes": ["The states at the Fermi level are averaged over about 0.1 eV. Its bands overlap so little that this average may be what gives it most of them, so they and the Sommerfeld coefficient are only rough.", "The formation energy is relative to fcc Sr (ferromagnetic in r²SCAN+rVV10, unlike the real metal; the moments lower that metal by about 8 meV per Sr atom), fcc Ca, hcp Zn and N₂ molecules.", "Only some starts reach its moments, and DFT often gives such a metal moments that the real one lacks, so this one's may not be real.", "Any gap is under 0.05 eV, as the valence and conduction bands touch or nearly do.", "Its bands, in r²SCAN+rVV10, touch or overlap only slightly, and that functional can close a real gap."], "on_the_method": {"known_error": "On compounds with a large volume per atom in our tests, it missed measured formation enthalpies by 0.06 eV per atom and volumes by 1.7% on average. Its competing phases and elements may have used any of our builds. Put on one zero, their energies agreed within 0.13 meV per atom in nine of ten, but about one magnetic run in fifty ended in another state."}}, "run_times": {"relaxation_and_ground_state": ["The learned potential PET-MAD, first guess at the structure, which DFT may not use (5 atoms): 14 s on 4 vCPUs (AMD EPYC).", "r²SCAN+rVV10 single point, 16 runs: from 4 s (5 atoms, 250 k-points, light settings) to 30 s (5 atoms, 700 k-points, spin-polarised) on 4 vCPUs, summing to 4.3 min.", "r²SCAN+rVV10 single point (10 atoms, 7×7×7 k-mesh, spin-polarised): 17 s on 16 vCPUs (Intel Xeon).", "r²SCAN+rVV10 relaxation, 3 runs (spin-polarised, 4 steps): from 13 s (5 atoms, 320 k-points) to 26 s (10 atoms, 200 k-points) on 16 vCPUs (Intel Xeon), summing to 59 s.", "r²SCAN+rVV10 single point with band energies, 4 runs (10 atoms, 7×7×7 k-mesh, spin-polarised): from 12 s (bands at 11 k-points) to 54 s (bands at 91 k-points) on 16 vCPUs, summing to 98 s.", "Together these used 64 vCPU-minutes."]}}